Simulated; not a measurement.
{"formula": "Rb2Cu2TiS4", "space_group": "P4_2/mcm", "property": "refractive index and optical absorption", "method": {"name": "r²SCAN by independent particles, moved to HSE06's gap, without excitons, local fields, phonons or spin–orbit coupling", "program": "dft", "known_error": "In our tests on 54 crystals with direct gaps over 1.2 eV, it missed the refractive index measured below the gap by 3% on average, while Abbe numbers were about a quarter too high, and absorption near the edge was often only half the measured."}, "notes": ["The onsets share the error of HSE06's gap. In our tests on nine compounds of Cu with an early transition metal, HSE06 was usually too wide, by 0.3 eV on average, and in two such oxides of Ag it was within 0.25.", "Coordinates of k are in the reciprocal axes of the conventional cell.", "The remaining notes are on the crystal's structure and ground state.", "r²SCAN puts Cu's and Ag's filled d levels too high, so such a compound's gap is typically 0.6 to 1.1 eV too narrow, and can close."], "values": {"refractive_index_at_long_wavelengths": 2.26, "electronic_permittivity": 5.12, "refractive_index_at_589_nm": 2.42, "refractive_index_at_589_nm_by_polarisation": {"across c": 2.5, "along c": 2.24}, "birefringence_at_long_wavelengths": 0.196, "birefringence_at_589_nm": 0.26, "abbe_number": 9.4, "onset_of_direct_absorption_at_1_per_μm_eV": 3.07, "onset_above_band_gap_eV": 0.44, "onset_of_direct_absorption_at_10_per_μm_eV": 3.3, "direct_absorption_at_589_nm_per_μm": 0, "efficiency_of_an_ideal_solar_cell_0.5_μm_thick_by_direct_absorption_percent": 3.2}, "structure": {"cell": {"a": 5.591, "c": 13.294}, "sites": [["Rb", "4i", 0.2611, 0.2611, 0], ["Cu", "4e", 0, 0.5, 0.25], ["Ti", "2b", 0, 0, 0.25], ["S", "8o", 0.2387, 0.2387, 0.3454]], "relaxed_in": "r²SCAN", "starting_structure": "a measured one from the Crystallography Open Database"}, "measured": ["The measured optical gap is 2.19 eV, at an unstated temperature, from optical measurements, taken here to be of the form with space group P4_2/mcm (Huang and Ibers, Inorganic Chemistry, 2001).", "A measured optical gap includes the effect of vibrations, which usually narrow it, by as much as 1 eV in the widest gaps. The exciton's binding lowers it too, and only some calculations include that. It can lie above a calculated one where the gap is indirect or forbidden, or where it is read from a Tauc plot, which depends on the kind of transition that is assumed."], "ground_state": {"method": "r²SCAN", "program": "dft", "energy_above_hull_meV_per_atom": 0, "magnetic_order": "none"}, "notes_on_the_results": {"notes": ["Every transition is moved up by 0.89 eV, which makes the least direct gap 3.00 eV, as in HSE06. The band gap in HSE06 is 2.64 eV, and without phonons nothing is absorbed between the two.", "The transition across r²SCAN's least direct gap, at a point near k = (0.03, 0.02, 0), is forbidden or nearly so: its Kane energy 2|p|²/m is under 0.01 eV. The first transition at that point whose mean Kane energy is 1 eV or more lies 0.11 eV higher.", "The polarisations' onsets lie close together: their spread, from where one reaches 1 per μm to where all do, is 0.04 eV.", "Up to 10 eV, the mean ε₂, smoothed, has peaks of 6.0 at 3.9 eV, 5.7 at 4.5 eV, 6.1 at 6.8 eV and 5.5 at 9.0 eV.", "Sunlight (AM1.5G) offers 4.7 mA/cm² above the band gap of 2.64 eV, of which a film 500 nm thick on a mirror, with no reflection at its front, absorbs 1.5 by direct transitions. With only the radiative loss of a perfect absorber with that gap, a film's efficiency would be 3.2%. With so indirect a gap a real film also absorbs with a phonon's help, as silicon does, and could be far more efficient."]}, "run_times": {"this_property": ["HSE06 single point with band energies (18 atoms, 32 k-points, bands at 1 k-point): 27 s on 16 vCPUs (AMD EPYC).", "r²SCAN single point with independent-particle optics, 2 runs (18 atoms, 75 k-points): 17 s (1 k-point for the optics, 41 empty bands) and 4.5 min (88 empty bands) on 4 vCPUs (AMD EPYC).", "Together these used 26 vCPU-minutes."]}}